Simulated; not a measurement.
{"formula": "K3NdV2O8", "space_group": "P2_1/m", "property": "effective masses", "method": {"name": "r²SCAN without spin–orbit coupling or phonons, as the bare bands' conductivity masses, averaged over each edge's carriers at 300 K", "program": "Our DFT code and BoltzTraP2 26.3.1"}, "notes": ["A carrier's mass is the harmonic mean over directions.", "The distance to the next band is the least at one k-point, among the states within 0.1 eV of the edge.", "A density-of-states mass gives the effective density of states at 300 K, and can lie under the conductivity mass where a band isn't parabolic.", "Real 4f levels, which are left out, can lie within the gap, and then take the place of a band edge.", "Values are capped at 50 mₑ. A heavier mass is only rough, and the interpolation's noise can make it far too light.", "Coordinates of k are in the reciprocal axes of the conventional cell.", "The remaining notes are on the crystal's structure and ground state.", "Nd is calculated as trivalent, with its 4f electrons held in the core, so their moment and levels are left out. Its PAW file is pslibrary's, regenerated with an added f projector that was set by agreement with VASP.", "The gap in r²SCAN is usually too narrow, but the 4f levels that are left out, above all Pr's and Tb's, can really lie inside a wide gap, and make the real one narrower still."], "caution": "Some of these results are doubtful; see the notes after them.", "structure": {"cell": {"a": 7.532, "b": 5.927, "c": 9.912, "beta": 90.72}, "sites": [["K", "2e", 0.0052, 0.25, 0.1911], ["K", "2e", 0.3129, 0.25, 0.9198], ["K", "2e", 0.8643, 0.25, 0.5875], ["Nd", "2e", 0.507, 0.25, 0.2921], ["V", "2e", 0.3062, 0.25, 0.5763], ["V", "2e", 0.7416, 0.25, 0.9134], ["O", "2e", 0.2088, 0.25, 0.4196], ["O", "2e", 0.5266, 0.25, 0.5437], ["O", "2e", 0.6726, 0.25, 0.0779], ["O", "2e", 0.9636, 0.25, 0.9073], ["O", "4f", 0.2497, 0.0129, 0.6652], ["O", "4f", 0.3386, 0.5127, 0.1672]], "relaxed_in": "r²SCAN", "starting_structure": "a calculated one from the Materials Project"}, "values": {"electron_mass_mₑ": 15, "electron_masses_by_direction_mₑ": {"along b": 7.1, "along c": 20, "along a": "over 50"}, "electron_density_of_states_mass_mₑ": 13, "effective_density_of_conduction_states_at_300_K_per_cm3": 1.1e+21, "conduction_bottom_at": "zone-boundary point k = (0.5, 0, −0.5)", "distance_to_the_next_conduction_band_eV": 0.03, "hole_mass_mₑ": 12, "hole_masses_by_direction_mₑ": {"at 5° from a": 9.5, "along b": 11, "at 5° from the normal to the ab plane": 20}, "hole_density_of_states_mass_mₑ": 17, "effective_density_of_valence_states_at_300_K_per_cm3": 1.7e+21, "valence_top_at": "near k = (0, 0.43, 0.5)", "distance_to_the_next_valence_band_eV": 0.0}, "ground_state": {"method": "r²SCAN", "program": "our DFT code", "energy_above_hull_meV_per_atom": 0, "magnetic_order_without_4f_moments": "none"}, "notes_on_the_results": {"notes": ["Electrons, whose edge lies at the zone-boundary point k = (0.5, 0, −0.5): 7.10 mₑ along b, 19.7 along c and 120 along a, with a harmonic mean of 15.0. Their density-of-states mass, with all bands and valleys, is 12.8 mₑ. At the edge's own wavevector, the next band lies 0.16 eV higher. Among the states within 0.1 eV of the edge, that vertical distance falls to about 0.03 eV.", "HSE06 puts the valence top at zone-boundary point k = (0.5, 0, 0), so the holes' masses may differ from these.", "The remaining notes are on the crystal's structure and ground state.", "Learned potentials relaxed some other structures of this formula and put them higher, and DFT didn't calculate them, so one may still be lower."], "on_the_method": {"known_error": "We have no test on bands as narrow as its electrons' and holes', whose masses depend strongly on the functional, and whose real carriers often hop as small polarons."}}, "run_times": {"this_property": ["Our DFT code, r²SCAN single point with band energies, 5 runs (28 atoms, 24 k-points): from 13 s (bands at 50 k-points) to 55 s (bands at 275 k-points) on 16 vCPUs (AMD EPYC), summing to 2.8 min.", "Our DFT code, r²SCAN single point with band energies (28 atoms, 24 k-points, bands at 1 k-point): 24 s on 4 vCPUs (AMD EPYC).", "BoltzTraP2, band interpolation and Boltzmann transport (28 atoms, 14 bands, 324 irreducible k-points): 5 s on 4 vCPUs (Intel Xeon).", "Together these used 47 vCPU-minutes."]}}